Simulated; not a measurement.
{"formula": "Y2NiIrSi4", "space_group": "Amm2", "property": "electric field gradients and quadrupole couplings", "method": {"name": "r²SCAN", "program": "our DFT code", "known_error": "These runs use's own PAW data, which differ from the ground state's."}, "notes": ["The gradients are for atoms at rest. Vzz is the tensor's principal value of largest size. A coupling is the size of eQVzz/h, for the isotope's tabulated quadrupole moment Q (Stone, IAEA, INDC(NDS)-0833, 2021). A site's number counts its element's sites in the structure's order.", "Spin–orbit coupling is left out, which can move the gradients at and beside Ir. In our tests it moved some heavy elements' by next to nothing, and Bi's in Bi₂Se₃ by over half."], "caution": "Some of these results are doubtful; see the notes after them.", "structure": {"cell": {"a": 4.039, "b": 4.068, "c": 16.578}, "sites": [["Y", "2a", 0, 0, 0], ["Y", "2b", 0.5, 0, 0.2108], ["Ni", "2a", 0, 0, 0.778], ["Ir", "2b", 0.5, 0, 0.4241], ["Si", "2a", 0, 0, 0.3474], ["Si", "2a", 0, 0, 0.6434], ["Si", "2b", 0.5, 0, 0.5654], ["Si", "2b", 0.5, 0, 0.8474]], "relaxed_in": "r²SCAN", "starting_structure": "a calculated one from the Open Quantum Materials Database"}, "values": {"sites": {"Y1": {"Vzz_1e21_V_per_m2": 4.63, "asymmetry": 0.06}, "Y2": {"Vzz_1e21_V_per_m2": 2.99, "asymmetry": 0.22}, "Ni": {"Vzz_1e21_V_per_m2": 0.51, "asymmetry": 0.31, "isotope": "61Ni", "quadrupole_coupling_size_MHz": 2.01, "highest_NQR_line_MHz": 1.02}, "Ir": {"Vzz_1e21_V_per_m2": 3.25, "asymmetry": 0.68, "Vzz_axis": "along b", "isotope": "191Ir", "quadrupole_coupling_size_MHz": 64.2, "highest_NQR_line_MHz": 34.5}, "Si1": {"Vzz_1e21_V_per_m2": -2.61, "asymmetry": 0.99}, "Si2": {"Vzz_1e21_V_per_m2": 3.11, "asymmetry": 0.94}, "Si3": {"Vzz_1e21_V_per_m2": -2.39, "asymmetry": 0.96}, "Si4": {"Vzz_1e21_V_per_m2": -2.47, "asymmetry": 0.54}}}, "ground_state": {"method": "r²SCAN", "program": "our DFT code", "energy_above_hull_meV_per_atom": 23, "magnetic_order": "none"}, "notes_on_the_results": {"notes": ["At Ir, a coarser mesh of k-points changes the gradient by 7%.", "By Löwdin's projections in our DFT code, Ir's d orbitals hold 8.18 electrons, and dxy + dx²−y² − (dxz + dyz)/2 − dz² is −0.01, with z along the axis of Vzz. These counts move charge from anions to cations, so they compare only between sites with like neighbours, and to about 0.03 electron. A positive imbalance makes Vzz more positive, but uneven p orbitals, which aren't counted, often outweigh it.", "The gradient at Ir is less sure than the known error says.", "The gradient at Ni is less sure than the known error says. In our repeats of gradients over 0.3 × 10²¹ V/m² that passed our other checks, our DFT code's and VASP's sizes differed by over a quarter at 17 of 48 sites of Ni, against 4% of the sites of most other elements.", "At Y1, Y2, Ni, Si1, Si2, Si3 and Si4, a coarser mesh of k-points may change the gradient by up to a quarter, or by 0.04 × 10²¹ V/m² where it is small.", "Where the asymmetry is near 1, Vzz's sign and axis say little."]}, "run_times": {"this_property": ["Our DFT code, r²SCAN single point with electric field gradients (8 atoms, 2,940 k-points): 3.0 min on 4 vCPUs (Intel Xeon).", "Our DFT code, r²SCAN single point with electric field gradients on a coarser k-mesh as a check (8 atoms, 1,440 k-points): 39 s on 4 vCPUs (Intel Xeon).", "Our DFT code, r²SCAN single point (8 atoms, 630 k-points): 35 s on 4 vCPUs (AMD EPYC).", "Together these used 17 vCPU-minutes."]}}